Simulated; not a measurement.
{"series": "Binding of L, with a charge of −1, to give Cr(III) with 5 × L, at a net charge of −2", "what_changes": "the ligand L", "about": "These values are gathered from the members' own records, and the series may have further members that aren't given here. A pair of members is compared in the methods that have both. The methods disagree on it if two put it in opposite orders, each by more than any stated margin, and it's otherwise too close to tell if one is within that margin. Signs are counted likewise. A percentage is null where the mean size is within the margin. Agreement between methods doesn't show that they're right.", "quantities": [{"quantity": "log₁₀ K of binding, with 12 outer waters", "methods_and_checks": ["Single points in def2-TZVPD and SMD water, with any CCSD(T) in a local approximation (DLPNO) and near its basis limit, on B3LYP-D4's structures and vibrations of the lowest forms that a learned potential proposed, at 25 °C. Any CCSD(T) has ωB97M-V's outer waters. All methods share their arrangements, which scatter by about 6 kJ/mol a solute, so small differences between members may be chance. Against 553 binding constants that were measured, or follow from measured constants, ωB97M-V's values with 12 outer waters were 2.5 powers of ten off on average (50% of their mean size), with a mean error of +1.8. The other methods' average misses were: PBE0-D3(BJ) 3.3, r²SCAN-D4 2.9, CCSD(T) 2.5 (on 131). Between like-charged cases that differ only in the ion or the ligand, the 2741 changes were off by 67% of their measured mean size, and 92% of the 1754 of a power of ten or more had the right sign. Within one oxidation state, the 2708 changes were off by 67% of their measured mean size, and 92% of the 1736 of a power of ten or more had the right sign. The check of ωB97M-V, whose marks were 2 powers of ten, 50% and 85%, was missed."], "members": [{"member": "chloride, as Cl⁻", "note": "[CrCl₄(H₂O)₂]⁻ + Cl⁻ ⇌ [CrCl₅(H₂O)]²⁻ + H₂O.", "ωB97M-V": -7.9, "PBE0-D3(BJ)": -7.9, "r²SCAN-D4": -8.2}, {"member": "fluoride, as F⁻", "note": "[CrF₄(H₂O)₂]⁻ + F⁻ ⇌ [CrF₅(H₂O)]²⁻ + H₂O.", "ωB97M-V": -1.5, "PBE0-D3(BJ)": -2.3, "r²SCAN-D4": -2.0}], "agreement": {"margin": 0.5, "all methods": {"on_each_member's_sign": {"agree": 2, "disagree": 0}, "on_each_pair's_order": {"agree": 1, "disagree": 0}}, "PBE0-D3(BJ) against ωB97M-V": {"on_each_member's_sign": {"agree": 2, "disagree": 0}, "on_each_pair's_order": {"agree": 1, "disagree": 0}, "mean_difference": -0.4, "mean_absolute_difference_as_percent_of_the_mean_size": 8.5, "mean_absolute_difference_in_changes_between_members_as_percent_of_their_mean_size": 12.5}, "r²SCAN-D4 against ωB97M-V": {"on_each_member's_sign": {"agree": 2, "disagree": 0}, "on_each_pair's_order": {"agree": 1, "disagree": 0}, "mean_difference": -0.4, "mean_absolute_difference_as_percent_of_the_mean_size": 8.5, "mean_absolute_difference_in_changes_between_members_as_percent_of_their_mean_size": 3.1}}}, {"quantity": "log₁₀ K of binding, with no outer waters", "methods_and_checks": ["Single points in def2-TZVPD and SMD water, with any CCSD(T) in a local approximation (DLPNO) and near its basis limit, on B3LYP-D4's structures and vibrations of the lowest forms that a learned potential proposed, at 25 °C. Each species' form was chosen by ωB97M-V, allowing for outer waters, and so needn't be its lowest without them, or in another method. Against 553 binding constants that were measured, or follow from measured constants, ωB97M-V's values with no outer waters were 9.3 powers of ten off on average (185% of their mean size), with a mean error of +9.3. The other methods' average misses were: PBE0-D3(BJ) 10.0, r²SCAN-D4 10.1, LC-ωPBE-D3(BJ) 10.4, CCSD(T) 9.1 (on 188). Between like-charged cases that differ only in the ion or the ligand, the 2741 changes were off by 121% of their measured mean size, and 93% of the 1754 of a power of ten or more had the right sign. Within one oxidation state, the 2708 changes were off by 120% of their measured mean size, and 93% of the 1736 of a power of ten or more had the right sign. The check of ωB97M-V, whose marks were 2 powers of ten, 50% and 85%, was missed."], "members": [{"member": "chloride, as Cl⁻", "note": "[CrCl₄(H₂O)₂]⁻ + Cl⁻ ⇌ [CrCl₅(H₂O)]²⁻ + H₂O.", "ωB97M-V": 0.3, "PBE0-D3(BJ)": 0.7, "r²SCAN-D4": 0.5, "LC-ωPBE-D3(BJ)": 0.5}, {"member": "fluoride, as F⁻", "note": "[CrF₄(H₂O)₂]⁻ + F⁻ ⇌ [CrF₅(H₂O)]²⁻ + H₂O.", "ωB97M-V": 9.9, "PBE0-D3(BJ)": 9.6, "r²SCAN-D4": 10.5, "LC-ωPBE-D3(BJ)": 9.1}], "agreement": {"margin": 0.5, "all methods": {"on_each_member's_sign": {"agree": 1, "disagree": 0, "too_close_to_tell": 1}, "on_each_pair's_order": {"agree": 1, "disagree": 0}}, "PBE0-D3(BJ) against ωB97M-V": {"on_each_member's_sign": {"agree": 1, "disagree": 0, "too_close_to_tell": 1}, "on_each_pair's_order": {"agree": 1, "disagree": 0}, "mean_difference": 0.05, "mean_absolute_difference_as_percent_of_the_mean_size": 6.9, "mean_absolute_difference_in_changes_between_members_as_percent_of_their_mean_size": 7.3}, "r²SCAN-D4 against ωB97M-V": {"on_each_member's_sign": {"agree": 1, "disagree": 0, "too_close_to_tell": 1}, "on_each_pair's_order": {"agree": 1, "disagree": 0}, "mean_difference": 0.4, "mean_absolute_difference_as_percent_of_the_mean_size": 7.8, "mean_absolute_difference_in_changes_between_members_as_percent_of_their_mean_size": 4.2}, "LC-ωPBE-D3(BJ) against ωB97M-V": {"on_each_member's_sign": {"agree": 1, "disagree": 0, "too_close_to_tell": 1}, "on_each_pair's_order": {"agree": 1, "disagree": 0}, "mean_difference": -0.3, "mean_absolute_difference_as_percent_of_the_mean_size": 9.8, "mean_absolute_difference_in_changes_between_members_as_percent_of_their_mean_size": 10.4}}}, {"quantity": "the product's shortest bond from the centre to that ligand, in Å", "methods_and_checks": ["B3LYP-D4 in C-PCM water, with no outer waters. Each species' form was chosen by ωB97M-V, allowing for outer waters, and so needn't be its lowest without them, or in another method."], "members": [{"member": "chloride, as Cl⁻", "note": "In [CrCl₅(H₂O)]²⁻.", "B3LYP-D4": 2.341}, {"member": "fluoride, as F⁻", "note": "In [CrF₅(H₂O)]²⁻.", "B3LYP-D4": 1.896}]}]}